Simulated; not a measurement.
{"step": "SiHI* → SiI* + H*", "face": "Mo₅Si₃(110)", "about": "Part of a network of reactions for the thermal atomic layer deposition of Mo5Si3 on itself. The slab was cut from the crystal at rev-vdW-DF2's lattice (a = 9.661, c = 4.905 Å), and is 6.8 Å thick, with its lowest 39% of atoms held and Si outermost. In rev-vdW-DF2 it had the lowest surface energy of 18 endings of 3 low-index faces that aren't polar, each in its smallest cell, at chemical potentials midway between those of the film's equilibria with its two neighbouring solids. In rev-vdW-DF2's tests of this slab with Cl, CO and an adatom, a finer k-mesh than the energies' moved an energy of adsorption by up to 0.01 eV (0.7%), a wider cell (where the site was the same) by 0.010 eV (0.5%), and more held layers by 0.11 eV (5.8%), where the percentages are of those energies' mean size.", "method": "Plane-wave PAW DFT in our DFT code. rev-vdW-DF2 made the structures and vibrations, from starts that learned potentials proposed, and r²SCAN+rVV10, optB88-vdW and RPBE are single points on those structures. optB88-vdW is close kin to rev-vdW-DF2, so their agreement shows little, and RPBE has no dispersion, so it binds large fragments too weakly. A star marks what is adsorbed. Each fragment is alone in its cell on a clean face, where a film that grows is crowded and rough. Energies are electronic, with no zero-point energy unless they say so. The slab is Mo30Si24, with its lowest 21 atoms held, in a cell of 1.01 nm² by 25 Å, with a dipole correction. Its k-mesh is 2×2 shifted for structures and 3×3 for energies, which are extrapolated from a Gaussian smearing of 0.2 eV. Each energy had a search for lower electronic states. rev-vdW-DF2's also tested for a magnet, and the other methods have spin only where it found one. Wavenumbers are with the slab held still, so by the reduced mass the stretch of a bond to one of its atoms is too low, by up to about half where that atom is much the lighter. Reactants and products are each at their lowest found, and apart, from runs that aren't among those timed here. Atoms count as bonded within 1.22 times the sum of their covalent radii plus 0.1 Å, and hollows of different stacking aren't told apart.", "search": "The learned potential PET-MAD began 18 scans and 40 guesses with the bonds half made, and refined the lowest, which it also tried at 24 other places. Another learned potential climbed from 32 copies of the lowest tops. DFT tried 4 of the lowest paths, and a lower one may exist. Moves between sites and conformers are taken to be faster than the step. One calculator jumped between all these structures, which is the likely cause of any warning on its trajectory's energy.", "known_errors": ["Against 15 barriers of small molecules on Ru, Rh, Ir and NiAl, derived from measurements (three are those of functionals that match molecular beams, one of them RPBE), the mean absolute error was 0.41 eV (46% of the mean size) in rev-vdW-DF2, 0.50 (55%) in r²SCAN+rVV10, 0.35 (39%) in optB88-vdW and 0.16 (18%) in RPBE. On average rev-vdW-DF2 put the 7 from the gas 0.56 eV (77%) too low, the 5 splittings on the surface 0.29 eV (31%) too low and the 3 recombinations 0.28 eV (22%) too high. In rev-vdW-DF2, 29 differences between them of over 0.2 eV (0.87 on average) were 58% off, and 86% had the right sign. So rev-vdW-DF2 missed our pass mark (0.2 eV and 25%, with differences under 50% off and 85% right in sign). RPBE met it. Trends between faces are barely tested. No measured case had a halogen, a precursor or a large ligand, or was on Mo or a silicide.", "A random 162 steps were searched again on PET-MAD alone, about three times as hard and from another seed. In rev-vdW-DF2 its top was over 0.1 eV lower (about 14% of a typical barrier) in 24, and that much higher in 11. Only 10 of the lower ones were converged saddles that lead to the products, and those were at most 0.5 eV lower.", "As a test of the program alone, VASP made r²SCAN+rVV10 single points on the same structures for 1099 steps of smaller fragments without spin. Its barriers differed from our DFT code's by a mean 0.004 eV (0.6% of their mean size), and by at most 0.03."], "outcome": "The top is a saddle that was converged on DFT's forces, with a negative curvature along its mode. DFT relaxations from its two sides gave the structures before and after it. Those could stop at 0.05 eV/Å, so either may be a shelf and no true minimum.", "top_above_the_reactants_eV": {"rev-vdW-DF2": 0.56, "r²SCAN+rVV10": 0.44, "optB88-vdW": 0.63, "RPBE": 0.33, "range": "0.30 eV, 61% of their mean size (0.19 eV without RPBE)"}, "reaction_energy_eV": {"rev-vdW-DF2": -0.25, "r²SCAN+rVV10": -0.31, "optB88-vdW": -0.2, "RPBE": -0.29, "range": "0.11 eV, 42% of their mean size (0.11 eV without RPBE)", "signs": "agree"}, "rates": {"about": "By transition-state theory, at kT/h over the highest in free energy of the top and the two sides, with no tunnelling, diffusion or count of equivalent paths. Where two fragments meet, a constant is per site, and is to be multiplied by both coverages. The adsorbate's atoms vibrate harmonically on a rigid slab, with imaginary modes and those under 50 cm⁻¹ raised to that, which understates the entropy of what is loosely bound.", "°C": [200, 300, 400], "forward": {"rev-vdW-DF2_zero_point_change_to_the_top_eV": -0.05, "rev-vdW-DF2_prefactor_over_the_top_at_300_°C_per_s": "3.2e+12", "log10_rate_constant_per_s": {"rev-vdW-DF2": [7.1, 8.1, 8.7], "r²SCAN+rVV10": [8.3, 9.1, 9.6], "optB88-vdW": [6.3, 7.4, 8.2], "RPBE": [9.5, 10.1, 10.5], "range": [3.2, 2.7, 2.3], "range_without_RPBE": [2.0, 1.7, 1.4]}}, "backward": {"rev-vdW-DF2_zero_point_change_to_the_top_eV": -0.04, "rev-vdW-DF2_prefactor_over_the_top_at_300_°C_per_s": "4.9e+12", "log10_rate_constant_per_s": {"rev-vdW-DF2": [4.4, 5.9, 7.0], "r²SCAN+rVV10": [5.0, 6.4, 7.4], "optB88-vdW": [4.2, 5.7, 6.8], "RPBE": [6.5, 7.6, 8.4], "range": [2.3, 1.9, 1.6], "range_without_RPBE": [0.8, 0.7, 0.6]}}}, "in_rev-vdW-DF2": {"apart": {"SiHI*": "Si to 2 Mo", "H*": "H to 2 Mo", "SiI*": "Si to 2 Mo and 1 Si"}, "along_the_path": {"before": {"eV_against_the_top_on_the_structures_mesh": 0.0, "parting_Si1–H2_Å": 1.74, "bonded": "Si to 1 Mo and 2 Si; H to 1 Mo"}, "top": {"eV_against_the_top_on_the_structures_mesh": 0.0, "parting_Si1–H2_Å": 1.86, "bonded": "Si to 1 Mo and 2 Si; H to 1 Mo"}, "after": {"eV_against_the_top_on_the_structures_mesh": -0.17, "parting_Si1–H2_Å": 2.56, "bonded": "Si to 1 Mo and 2 Si; H to 2 Mo"}}, "at_the_top": {"bonds_to_the_slab_Å": {"Si1–Si(s)": [2.29, 2.29], "Si1–Mo(s)": [2.55], "H2–Mo(s)": [1.8]}, "own_bonds_Å": {"Si1–H2": 1.86, "Si1–I3": 2.45}, "bader_charge_e": -0.26, "bader_charges_e": {"Si1": 0.54, "H2": -0.37, "I3": -0.43}, "work_function_eV": {"clean": 4.92, "with_it": 4.69}, "d_band_centre_of_the_bonded_atoms_when_clean_eV": -0.32, "largest_move_of_a_slab_atom_Å": 0.18, "wavenumbers_cm-1": "169i 21 34 129 270 286 490 502 1597", "structure_Å": "Si1 0.00 0.00 1.43; H2 -1.16 -1.26 0.71; I3 -0.59 -0.62 3.73; Mo(s) -0.65 -0.70 -0.93; Si(s) -0.12 1.84 0.08; Si(s) 1.85 0.02 0.08"}}, "run_times": ["a search for a fragment's poses with the learned potential PET-MAD (57 atoms): 163 s on 16 vCPUs (Intel Xeon).", "a search for a step's saddles with the learned potential PET-MAD (57 atoms): 1,587 s on 16 vCPUs (Intel Xeon).", "rev-vdW-DF2 search for a saddle and its ends in our DFT code, with the learned potential PET-MAD choosing the steps, 2 runs (57 atoms): 489 to 604 s each on 16 vCPUs (AMD EPYC, Intel Xeon).", "rev-vdW-DF2 relaxation of a slab in our DFT code (54 atoms): 20 s on 16 vCPUs (AMD EPYC).", "rev-vdW-DF2 single point on a slab in our DFT code, with a search for lower electronic states, 3 runs (54 to 57 atoms): 17 to 123 s each on 16 vCPUs (AMD EPYC, Intel Xeon).", "r²SCAN+rVV10 single point on a slab in our DFT code, with a search for lower electronic states, 2 runs (54 to 57 atoms): 51 to 62 s each on 16 vCPUs (AMD EPYC).", "optB88-vdW single point on a slab in our DFT code, with a search for lower electronic states, 2 runs (54 to 57 atoms): 41 to 145 s each on 16 vCPUs (Intel Xeon).", "RPBE single point on a slab in our DFT code, with a search for lower electronic states, 2 runs (54 to 57 atoms): 32 to 41 s each on 16 vCPUs (Intel Xeon).", "searches for saddles and their ends with a learned potential, and not DFT (57 atoms): 11 s on one shared H100.", "rev-vdW-DF2 force constants of an adsorbate by finite differences in our DFT code (57 atoms): 220 s on 16 vCPUs (Intel Xeon)."]}